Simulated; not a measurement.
{"what": "the O 1s, Al 2p and Ti 2p XPS lines at a defect", "defect": "interstitial O", "place": "1.9 Å from the electrode's outer plane at interface 1", "stack": "amorphous Al₂O₃ between TiN(001) electrodes", "series": ["XPS lines: Interstitial O at the interface, for amorphous Al₂O₃ between electrodes, by the electrode"], "model": "The clean cell has 300 atoms and an area of 116 Å², with sides of 10.8 and 10.8 Å. It repeats the electrode and the oxide with no vacuum, so it's a shorted capacitor with two interfaces, whose outer planes of metal are 17.5 Å apart. The electrode is 5 atomic planes of rock-salt TiN(001). It has r²SCAN's lattice. The oxide has its exact formula, with no further oxygen for the electrode. So thin a glass lies partly in layers along the electrodes. In r²SCAN this glass's bands lie about 0.6 eV lower in its middle than near its faces, which a charged defect feels. The learned potential PET-MAD melted the oxide and cooled it over 19 ps to its bulk's density, with springs that kept the electrode whole and the layers from mixing. r²SCAN took one of 3 such stacks, in which less space charge was frozen than in the lowest, tried 14 local disturbances on it (none of the last round lowered it by over 0.06 eV), and relaxed its atoms and period. It is one model, and a real interface has many structures. A barrier comes from a straight line through the oxide's inner potentials, extended towards the metal, though in a glass they can bend. ", "method": "XPS binding energies by ΔSCF in VASP 6.6.1, with plane waves to 420 eV and PAW potentials, in the meta-GGA r²SCAN, the meta-GGA LAK and the GGA PBEsol, each self-consistent. A binding energy is the total energy with one core electron taken from one atom, less the ground state's, with the atoms held. The valence electrons relax about the hole. The hole is spherical and has no spin, and the other core electrons are frozen, so there are no multiplets, spin–orbit splittings, satellites or widths. The structures were relaxed beforehand in our DFT code's r²SCAN. The runs have the one k-point (¼, ¼, 0), 0.2 eV of Gaussian smearing and no spin. The electron goes to the Fermi level, so the cell stays neutral. The hole's periodic images are removed by this study's own model of a Gaussian charge between grounded plates, with the oxide's calculated optical permittivity. The metal's electrons screen the hole, partly on its own atom, whose gain is counted in the bands within about 1 eV of the Fermi level. Holes are made only in the metal and within about 5.5 Å of it, since in so small a cell a further one and its images can pull the oxide's conduction band down to the Fermi level. The defect has the lowest form that a search found near its site, from starts that were built by rule or proposed by learned potentials. It's named as it was built, and its bonds show what it became. Only a few of the added and near atoms have a hole. Most near ones were picked for a bond to an added atom or for the largest change of their potential in our DFT code, so they aren't typical. The Fermi level sets its charge. Its own images are removed by that model too, with the static permittivity and a charge that is fitted to the far atoms' levels. The PAW files are Al_GW, N, O and Ti_sv. Where mixing didn't settle, a run went on by direct minimisation, and any error from FEXCP is that first try's.", "known_errors": "Against measurements, this study's HSE06 values (r²SCAN's at metals) were off on average by 0.32 eV (28.4%) in 55 shifts of atoms at interfaces or defects (with the right sign in 50 of the 51 of 0.3 eV or more), 0.33 eV (12.1%) in 16 shifts between layers (with the right sign in 16 of the 16 of 0.3 eV or more) and 0.42 eV (42% of a typical shift of 1 eV) in 38 lines counted from another element's or from a metal's Fermi level. Our marks are 25% with nine right signs in ten for each of the first two groups, and 0.5 eV for the third. By those, the first misses. Without GeO₂'s values, whose miss led us to change Ge's PAW file, the first group was 0.29 eV (26.6%) off, and the first misses. 49 more measured values have no calculated one. A measured peak's assignment to a bonding is itself often inferred, and some were measured on another shell, as Ga's and Ge's 3d. Of the shifts in the first two groups, O's 12 were 0.50 eV (32.1%) off. As a test of the frozen core, HSE06's shifts between gas molecules were set against all-electron ΔSCF in PySCF: O 1s was, on average over 15 shifts, 0.02 eV (1%) off; Al 2p was, on average over 2 shifts, 0.15 eV (12%) off; Ti 2p was, in one shift, 0.29 eV (7%) too large. The oxide's binding energies include this model's interface dipole, and are probably too high: against 18 measurements, such stacks' barriers for electrons in our DFT code's HSE06 were 0.8 eV off on average (25%) with oxidised interfaces and 1.3 eV (42%) with stoichiometric ones, mostly too low. In r²SCAN, in two stacks on Ru, a 4 × 4 mesh of k-points lowered the metal's line by 0.12 to 0.13 eV, which can be most of a metal atom's shift, and six of the oxide's by up to 0.06 eV (6% of a shift of 1 eV). In four stacks, twice the area moved eight of the oxide's lines by −0.07 to +0.12 eV. It raised most those whose hole draws part of an electron into the oxide, as happens where the barrier is low. ", "notes": ["With the defect, the added O301 has taken the site of O138, which has moved by 2.4 Å; 27 bonds beyond the defect's own atoms have formed or broken, so the changes include a rearrangement of the stack.", "In r²SCAN this glass's bands lie about 0.6 eV lower in its middle than near its faces, which a charged defect feels. ", "No value is given where the hole and its periodic images pull an empty level of the oxide down to the Fermi level, and so draw electrons from the metal, which sudden photoemission need not do. That is so in r²SCAN, LAK and PBEsol for O131 in the clean stack."], "conventions": "A shift is positive where the binding energy is higher, and counts from a layer's mean line in the clean stack: O 1s and Al 2p from that of the amorphous Al₂O₃ and Ti 2p from that of the electrode. A mean line is that of the layer's regular inner atoms, with their mean initial state and the mean screening of up to three of them. In the oxide they are those 3 to 5.5 Å from the metal, which screens them more than it would a thick film, and so unevenly that this zero is uncertain by a few tenths of an eV. A shift's initial-state part is that of the core's Kohn–Sham level in the ground state, and its final-state part is the rest, which comes from how the hole is screened. Each binding energy is calculated as a difference from the same line in a gas, and put on an absolute scale by the measured O 1s at 539.9 eV in H₂O (as given in Huang, J. Chem. Theory Comput., 20, 7990, 2024), Al 2p at 79.33 eV in Al(C₅H₇O₂)₃ (as given in Schaaf, Lawrence Berkeley Laboratory preprint LBL-4176, 1975, on an old scale that is probably about 0.2 eV low) and Ti 2p₃/₂ at 465.4 eV in TiCl₄ (as given in Kahk, Faraday Discuss., 236, 364, 2022). A shift uses no measured value. Bader charges are our DFT code's, in r²SCAN, without the hole. Atoms keep their numbers in the clean stack. A depth counts from the plane that divides two layers, which an interface's own atoms can lie on either side of. Added atoms follow the last. A change is an atom's binding energy with the defect, less its own in the clean stack. Places in Å count from the defect's centre, with z across the layers.", "mean_lines_of_the_clean_stack": [{"line": "Ti 2p", "layer": "electrode", "inner_atoms": 13, "of_which_a_hole_counts_in_the_mean": 1, "shift_eV": "the zero", "Ti 2p₃/₂ binding energy from the Fermi level, eV": {"r²SCAN": 455.18, "LAK": 455.05, "PBEsol": 455.61}, "standard_deviation_of_their_initial_state_shifts_in_PBEsol_eV": 0.02}, {"line": "Al 2p", "layer": "amorphous Al₂O₃", "inner_atoms": 18, "of_which_a_hole_counts_in_the_mean": 3, "shift_eV": "the zero", "Al 2p binding energy from the Fermi level, eV": {"r²SCAN": 76.13, "LAK": 76.25, "PBEsol": 75.88}, "standard_deviation_of_their_initial_state_shifts_in_PBEsol_eV": 0.4, "part of the line that is screening by the other layers, in the continuum model, eV": -0.47}, {"line": "O 1s", "layer": "amorphous Al₂O₃", "inner_atoms": 29, "of_which_a_hole_counts_in_the_mean": 2, "shift_eV": "the zero", "O 1s binding energy from the Fermi level, eV": {"r²SCAN": 532.75, "LAK": 532.85, "PBEsol": 532.59}, "standard_deviation_of_their_initial_state_shifts_in_PBEsol_eV": 0.36, "part of the line that is screening by the other layers, in the continuum model, eV": -0.51}], "the_same_atoms_in_the_clean_stack": [{"atom": "Al210", "place": "2.0 Å into the amorphous Al₂O₃ from the electrode's outer plane at interface 1", "bonds_angstrom": {"O142": 1.823, "N121": 1.927, "O248": 1.957, "O235": 1.993, "O167": 2.021, "O138": 2.08}, "bader_charge": 2.58, "Al 2p shift, eV": {"r²SCAN": -0.25, "LAK": -0.22, "PBEsol": -0.22}, "parts_of_PBEsol's_shift_eV": {"initial_state": 0.24, "final_state": -0.46}, "Al 2p binding energy from the Fermi level, eV": {"r²SCAN": 75.88, "LAK": 76.03, "PBEsol": 75.66}, "its_gain_of_electrons_with_the_hole_in_r²SCAN": 0.05}, {"atom": "Ti125", "place": "in the electrode's outer plane at interface 1", "bonds_angstrom": {"N91": 2.04, "N113": 2.063, "N121": 2.103, "N114": 2.132, "O138": 2.143, "N122": 2.197}, "bader_charge": 1.86, "Ti 2p shift, eV": {"r²SCAN": -0.07, "LAK": -0.08, "PBEsol": -0.08}, "parts_of_PBEsol's_shift_eV": {"initial_state": 0.0, "final_state": -0.08}, "Ti 2p₃/₂ binding energy from the Fermi level, eV": {"r²SCAN": 455.1, "LAK": 454.97, "PBEsol": 455.53}}, {"atom": "O142", "place": "3.8 Å into the amorphous Al₂O₃ from the electrode's outer plane at interface 1", "bonds_angstrom": {"Al240": 1.702, "Al165": 1.803, "Al210": 1.823}, "bond_angles_degrees": [111, 121, 128], "bader_charge": -1.74, "O 1s shift, eV": {"r²SCAN": 0.23, "LAK": 0.25, "PBEsol": 0.19}, "parts_of_PBEsol's_shift_eV": {"initial_state": 0.15, "final_state": 0.04}, "O 1s binding energy from the Fermi level, eV": {"r²SCAN": 532.98, "LAK": 533.1, "PBEsol": 532.78}, "its_gain_of_electrons_with_the_hole_in_r²SCAN": 0.0}], "with_the_defect": [{"place": "1.9 Å into the amorphous Al₂O₃ from the electrode's outer plane at interface 1", "new_bonds_angstrom": {"Ti125–O301": 1.97, "O138–Al155": 1.75, "O138–Al240": 1.73, "O145–Al218": 1.88, "O145–Al292": 1.76, "Al146–O199": 1.81, "O150–Al170": 2.11, "O152–Al182": 2.05, "O152–Al211": 1.84, "O163–Al175": 2.08, "Al171–O220": 1.97, "O181–Al204": 1.89, "O188–Al252": 2.13, "Al189–O301": 1.91, "Al210–O301": 1.86, "O233–Al270": 1.97, "O238–Al265": 1.88}, "broken_bonds_angstrom": {"Ti125–O138": 4.26, "O138–Al210": 3.42, "O138–Al265": 3.58, "O145–Al189": 3.68, "O145–Al240": 3.49, "O152–Al292": 3.44, "Al155–O181": 2.93, "Al171–O233": 2.43, "Al174–O274": 2.8, "O188–Al244": 3.22, "Al195–O220": 2.58, "O199–Al211": 2.88, "Al218–O262": 2.42}, "atoms_with_a_hole": [{"atom": "O301", "which": "added", "place": "1.9 Å into the amorphous Al₂O₃ from the electrode's outer plane at interface 1", "bonds_angstrom": {"Al210": 1.859, "Al189": 1.906, "Ti125": 1.973}, "bond_angles_degrees": [100, 100, 102], "bader_charge": -1.56, "O 1s shift, eV": {"r²SCAN": -2.17, "LAK": -2.23, "PBEsol": -1.98}, "parts_of_PBEsol's_shift_eV": {"initial_state": -0.9, "final_state": -1.08}, "O 1s binding energy from the Fermi level, eV": {"r²SCAN": 530.58, "LAK": 530.62, "PBEsol": 530.6}, "its_gain_of_electrons_with_the_hole_in_r²SCAN": -0.01}, {"atom": "Al210", "which": "bonded to the added O", "place": "2.0 Å into the amorphous Al₂O₃ from the electrode's outer plane at interface 1", "bonds_angstrom": {"O142": 1.822, "O301": 1.859, "O235": 1.931, "O167": 1.976, "N121": 1.998, "O248": 2.112}, "bader_charge": 2.59, "Al 2p shift, eV": {"r²SCAN": -0.77, "LAK": -0.76, "PBEsol": -0.71}, "parts_of_PBEsol's_shift_eV": {"initial_state": -0.29, "final_state": -0.42}, "Al 2p binding energy from the Fermi level, eV": {"r²SCAN": 75.36, "LAK": 75.49, "PBEsol": 75.18}, "its_gain_of_electrons_with_the_hole_in_r²SCAN": 0.02, "change_eV": {"r²SCAN": -0.52, "LAK": -0.53, "PBEsol": -0.48}, "parts_of_PBEsol's_change_eV": {"initial_state": -0.53, "final_state": 0.05}}, {"atom": "Ti125", "which": "bonded to the added O", "place": "in the electrode's outer plane at interface 1", "bonds_angstrom": {"O301": 1.973, "N113": 2.046, "N91": 2.091, "N121": 2.123, "N114": 2.156, "N122": 2.205}, "bader_charge": 1.95, "Ti 2p shift, eV": {"r²SCAN": 0.21, "LAK": 0.23, "PBEsol": 0.16}, "parts_of_PBEsol's_shift_eV": {"initial_state": 0.25, "final_state": -0.09}, "Ti 2p₃/₂ binding energy from the Fermi level, eV": {"r²SCAN": 455.39, "LAK": 455.28, "PBEsol": 455.77}, "change_eV": {"r²SCAN": 0.29, "LAK": 0.31, "PBEsol": 0.24}, "parts_of_PBEsol's_change_eV": {"initial_state": 0.25, "final_state": -0.01}}, {"atom": "O142", "which": "2.7 Å from the defect's centre", "place": "3.8 Å into the amorphous Al₂O₃ from the electrode's outer plane at interface 1", "bonds_angstrom": {"Al240": 1.73, "Al165": 1.804, "Al210": 1.822}, "bond_angles_degrees": [112, 119, 128], "bader_charge": -1.73, "O 1s shift, eV": {"r²SCAN": -0.18, "LAK": -0.17, "PBEsol": -0.14}, "parts_of_PBEsol's_shift_eV": {"initial_state": -0.23, "final_state": 0.09}, "O 1s binding energy from the Fermi level, eV": {"r²SCAN": 532.57, "LAK": 532.68, "PBEsol": 532.45}, "its_gain_of_electrons_with_the_hole_in_r²SCAN": 0.0, "change_eV": {"r²SCAN": -0.41, "LAK": -0.42, "PBEsol": -0.33}, "parts_of_PBEsol's_change_eV": {"initial_state": -0.38, "final_state": 0.05}}], "near_atoms_angstrom": {"O301": [0.0, 0.0, 0.0], "Al210": [0.6, -1.75, 0.11], "Al189": [-1.88, -0.29, 0.12], "Ti125": [0.23, 0.31, -1.93], "O138": [-1.62, 0.13, 1.89], "O248": [-1.48, -2.1, 0.16], "N121": [0.57, -1.79, -1.89], "N122": [-1.93, -0.08, -1.84], "O142": [0.72, -1.82, 1.93], "Al265": [-0.01, 2.79, 0.12], "O235": [2.51, -1.45, 0.1], "Al240": [-0.61, -1.02, 2.69], "N114": [-0.22, 2.41, -1.75], "N113": [2.24, 0.72, -1.94], "O268": [0.12, 2.43, 1.87], "O260": [-1.98, 2.41, 0.41], "Al155": [-1.5, 1.87, 2.06]}, "PBEsol's initial-state changes of the near atoms' lines, with no hole, eV": {"Al210 2p": -0.53, "Al189 2p": -0.34, "Ti125 2p": 0.25, "O138 1s": -0.2, "O248 1s": -0.19, "N121 1s": -0.06, "N122 1s": -0.04, "O142 1s": -0.38, "Al265 2p": -0.29, "O235 1s": -0.41, "Al240 2p": -0.55, "N114 1s": 0.0, "N113 1s": -0.07, "O268 1s": -0.15, "O260 1s": -0.32, "Al155 2p": -0.81}}], "agreement_of_the_functionals_on_the_changes": {"margin": 0.1, "all methods": {"on_each_atom's_sign": {"agree": 3, "disagree": 0}, "on_each_pair's_order": {"agree": 3, "disagree": 0}}, "LAK against r²SCAN": {"on_each_atom's_sign": {"agree": 3, "disagree": 0}, "on_each_pair's_order": {"agree": 3, "disagree": 0}, "mean_difference": 0.0, "mean_absolute_difference_as_percent_of_the_mean_size": 3.3, "mean_absolute_difference_in_changes_between_atoms_as_percent_of_their_mean_size": 3.7}, "PBEsol against r²SCAN": {"on_each_atom's_sign": {"agree": 3, "disagree": 0}, "on_each_pair's_order": {"agree": 3, "disagree": 0}, "mean_difference": 0.0233, "mean_absolute_difference_as_percent_of_the_mean_size": 13.9, "mean_absolute_difference_in_changes_between_atoms_as_percent_of_their_mean_size": 16.0}}, "median minutes for one hole on 32 CPUs, with each functional starting from the last one's orbitals": {"PBEsol": 10.7, "r²SCAN": 5.6, "LAK": 5.3}, "run_times": ["single points of the ground state in VASP, in PBEsol, then r²SCAN, then LAK, 2 runs (300 to 301 atoms): 1,362 to 1,849 s each on 32 vCPUs (AMD EPYC, Intel Xeon).", "single points with a core hole in VASP, in PBEsol, then r²SCAN, then LAK, 14 runs (300 to 301 atoms): 887 to 2,931 s each on 32 vCPUs (AMD EPYC, Intel Xeon)."]}